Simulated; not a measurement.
{"formula": "BaNp6F25", "space_group": "R-3m", "property": "relaxed structure and formation energy", "method": {"name": "r²SCAN+U (U = 1 eV on Np)", "program": "dft", "known_error": "On 18 oxides and halides of Np and Pu in our tests, each left out of the fit of its elements' energies, it missed measured formation enthalpies by 0.04 eV per atom on average, but, partly against estimated enthalpies, it put some halides 0.05 to 0.27 too low."}, "notes": ["A learned potential took the relaxation's first steps, and DFT finished it. No distortion of lower symmetry was looked for, except any that an order of spins or orbitals brings, so the crystal may be unstable against one.", "The values with spin–orbit coupling rest on a further run, with no atom moved and the spins started along c. All the others leave it out.", "The hull is built from a list of measured and predicted phases of these elements, in the same method. Most of those were relaxed by a learned potential and then loosely by DFT, which in a few left the potential's cell as it was.", "The energies of the metals with a U, and of O₂, F₂ and Cl₂, each have a shift that is fitted to measured formation enthalpies.", "In our tests on halides, partly against estimated enthalpies, the method favoured trivalent Np too much, by up to 0.25 eV per atom, which bears on the energy above the hull.", "The states at the Fermi level are averaged over about 0.1 eV.", "A label such as F1 counts that element's sites, in the structure's order.", "The formation energy is relative to bcc Ba, Np's fitted energy and F₂'s fitted energy.", "Our list of phases has no other structure of this formula, so none was compared.", "The moments on neptunium are the spins alone, without the orbital moment, which opposes the spin and is usually as large or larger. The real moments on neptunium, and their order, may be quite different, or they may vanish.", "Neptunium has no stable isotope, so this crystal is radioactive.", "The formation energy isn't corrected for spin–orbit coupling.", "r²SCAN+U can choose the wrong magnetic order, or give one to a crystal that really has none."], "caution": "Some of these results are doubtful; see the notes after them.", "values": {"formation_energy_eV_per_atom": -4.029, "energy_above_hull_meV_per_atom": 0, "band_gap_eV": 0.0, "states_at_fermi_level_per_eV_per_atom": 0.34, "unenhanced_sommerfeld_coefficient_mJ_per_K2_per_mol_of_atoms": 0.8, "density_g_per_cm3": 7.24, "volume_Å3_per_atom": 14.58, "magnetic_order": "ferromagnetic", "kind_of_order_is_decided_in_this_method": false, "net_moment_μB_per_formula_unit": 19.0, "band_gap_with_spin_orbit_eV": 0.0, "states_at_fermi_level_with_spin_orbit_per_eV_per_atom": 0.36, "dimensions_of_bonding": 3, "is_polar": false, "nearest_neighbours_Å": {"Np–F": 2.26, "Ba–F": 3.0}, "neighbours": {"Ba": "12 F (6 at 3.00 and 6 at 3.03 Å)", "Np": "9 F at 2.26 to 2.45 Å", "F1": "3 Np at 2.45 Å", "F2": "3 Np at 2.42 Å", "F3": "2 Np at 2.26 Å (180° apart)", "F4": "2 Np at 2.27 Å (150° apart)", "F5 and F6": "2 Np at 2.32 to 2.35 Å (120 to 121° apart) and 1 Ba at 3.00 to 3.03 Å"}, "lowest_mixture_of_other_formulas": [{"formula": "NpF4", "space_group": "C2/c", "share_of_atoms": 0.729, "formation_energy_eV_per_atom": -3.96, "structure_is_from": "OQMD"}, {"formula": "Ba3NpF10", "space_group": "Cmcm", "share_of_atoms": 0.146, "formation_energy_eV_per_atom": -4.156, "structure_is_by_analogy": true}, {"formula": "NpF3", "space_group": "P6_3cm", "share_of_atoms": 0.125, "formation_energy_eV_per_atom": -4.209, "structure_is_by_analogy": true}], "energy_above_that_mixture_meV_per_atom": -9}, "structure": {"cell": {"a": 8.101, "c": 24.63}, "sites": [["Ba", "3a", 0, 0, 0], ["Np", "18h", 0.166, 0.834, 0.2417], ["F", "6c", 0, 0, 0.2109], ["F", "6c", 0, 0, 0.449], ["F", "9e", 0.5, 0, 0], ["F", "18g", 0.324, 0, 0.5], ["F", "18h", 0.1481, 0.8519, 0.73], ["F", "18h", 0.1513, 0.8487, 0.6031]], "relaxed_in": "r²SCAN+U (U = 1 eV on Np)", "before_relaxation": {"source": "a guess, made by putting other elements into another crystal's structure, and relaxing or resizing it with learned potentials", "space_group": "R-3m", "cell": {"a": 8.065, "c": 24.553}, "sites": [["Ba", "3a", 0, 0, 0], ["Np", "18h", 0.1661, 0.8339, 0.2418], ["F", "6c", 0, 0, 0.2102], ["F", "6c", 0, 0, 0.4489], ["F", "9e", 0.5, 0, 0], ["F", "18g", 0.3261, 0, 0.5], ["F", "18h", 0.1474, 0.8526, 0.73], ["F", "18h", 0.1518, 0.8482, 0.6034]]}}, "notes_on_the_results": {"notes": ["Through its 12 F, Ba shares edges with 12 Np. Through its 9 F, Np shares edges with 2 Ba and 4 Np, and corners with 3 Np.", "The relaxed crystal is itself among the listed phases, one built by analogy with a form of KTh₆F₂₅.", "The magnetic order is undecided, since the lowest states are too close to rank with confidence.", "Occupations of the f shells' natural orbitals, out of 1 for each spin, with U = 1 eV on Np: Np, majority 1.00 × 2, 0.99, 0.23, 0.07, 0.06, 0.04 and minority 0.05 × 3, 0.03 × 2, 0.02 × 2. These 5f orbitals are found without spin–orbit coupling, which would mix them, so the real states are combinations of them.", "The electrons with a U may settle in several states, and this is the lowest that a search found in this cell.", "Its Fermi level lies about 0.1 eV above a gap of about 1.6 eV, with 1 electron between them for every 32 atoms. A functional without exact exchange, or a high symmetry, can spread out a carrier that the real crystal traps.", "The crystal comes out as a metal with its U, which suits insulators: a U favours moments, and an order of charges or orbitals that would open a gap can be missed."]}, "run_times": {"relaxation_and_ground_state": ["The learned potential PET-OMat, first guess at the structure, which DFT may not use (32 atoms): 12 s on 4 vCPUs (AMD EPYC).", "r²SCAN+U single point, 5 runs (32 atoms): from 64 s (50 k-points, light settings) to 3.1 min (25 k-points, spin-polarised) on 4 vCPUs (Intel Xeon), summing to 8.8 min.", "r²SCAN+U single point, 17 runs (spin-polarised): from 55 s (32 atoms, 50 k-points, light settings) to 31 min (32 atoms, 200 k-points) on 16 vCPUs, summing to 88 min.", "r²SCAN+U single point (64 atoms, 100 k-points, spin-polarised): 6.9 min on 32 vCPUs (Intel Xeon).", "r²SCAN+U search for the lowest filling of the orbitals, 2 runs (32 atoms, spin-polarised, light settings): 92 s (9 k-points) and 3.5 min (2×2×2 k-mesh) on 4 vCPUs (Intel Xeon).", "r²SCAN+U relaxation, 3 runs (spin-polarised): from 7.0 min (32 atoms, 108 k-points, 6 steps) to 57 min (32 atoms, 108 k-points, 9 steps) on 16 vCPUs (Intel Xeon), summing to 2.0 h.", "r²SCAN+U single point with band energies, 2 runs (32 atoms, 200 k-points, spin-polarised): 2.9 min (bands at 3 k-points) and 3.0 min (bands at 65 k-points) on 16 vCPUs (Intel Xeon).", "r²SCAN+U single point with density of states (32 atoms, 50 k-points, 400-point k-mesh for the density of states, spin-polarised): 1.8 min on 16 vCPUs (Intel Xeon).", "r²SCAN+U+SOC single point with density of states (32 atoms, 50 k-points, 400-point k-mesh for the density of states): 24 min on 16 vCPUs (Intel Xeon).", "Together these used 68 vCPU-hours."]}}